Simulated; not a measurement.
{"formula": "Zr6IrGa2", "space_group": "P-62m", "property": "Mössbauer parameters", "of": {"nucleus": "193Ir"}, "method": {"name": "r²SCAN", "program": "dft", "known_error": "These runs use's own PAW data, which differ from the ground state's."}, "notes": ["Spin–orbit coupling is left out, which can move the gradients at and beside Ir. In our tests it moved some heavy elements' by next to nothing, and Bi's in Bi₂Se₃ by over half."], "values": {"sites": {"Ir": {"isomer_shift_mm_per_s": 2.72, "quadrupole_splitting_mm_per_s": 7.18, "Vzz_1e21_V_per_m2": 46.6, "asymmetry": 0, "Vzz_axis": "along c"}}}, "structure": {"cell": {"a": 7.893, "c": 3.42}, "sites": [["Zr", "3f", 0.4041, 0, 0], ["Zr", "3g", 0.74, 0, 0.5], ["Ir", "1a", 0, 0, 0], ["Ga", "2d", "1/3", "2/3", 0.5]], "relaxed_in": "r²SCAN", "starting_structure": "a guess, made by putting other elements into another crystal's structure, and relaxing or resizing it with learned potentials"}, "ground_state": {"method": "r²SCAN", "program": "dft", "energy_above_hull_meV_per_atom": 31, "magnetic_order": "none"}, "notes_on_the_results": {"notes": ["The parameters are for atoms at rest. Velocities are for the γ ray of 73 keV. The splitting has the sign of eQVzz, for the ground level's tabulated quadrupole moment Q of +751 mb (Stone, IAEA, INDC(NDS)-0833, 2021).", "By Löwdin's projections in the DFT code, Ir's d orbitals hold 7.93 electrons, and dxy + dx²−y² − (dxz + dyz)/2 − dz² is −0.02, with z along the axis of Vzz. These counts move charge from anions to cations, so they compare only between sites with like neighbours, and to about 0.03 electron. A positive imbalance makes Vzz more positive, but uneven p orbitals, which aren't counted, often outweigh it.", "The isomer shift is against Ir metal, from the density at the nucleus by a straight line that is fitted to the measured shifts of 7 sites. So few sites make the known error itself unsure, and five of them are complex ions, which we calculated in salts of our own choice."]}, "run_times": {"this_property": ["r²SCAN single point with electric field gradients (9 atoms, 2,904 k-points): 80 s on 4 vCPUs (Intel Xeon).", "r²SCAN single point with electric field gradients on a coarser k-mesh as a check (9 atoms, 1,216 k-points): 1.7 min on 4 vCPUs (Intel Xeon).", "r²SCAN single point (9 atoms, 686 k-points): 35 s on 4 vCPUs (AMD EPYC).", "Together these used 14 vCPU-minutes."]}}